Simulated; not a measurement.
{"formula": "Na8Ga2O7", "space_group": "P2_1/c", "property": "point defect", "of": {"defect": "F on O's site", "site": ["O", "4e", 0.0446, 0.6526, 0.6073]}, "method": {"name": "HSE06 supercell at one k-point, with the atoms held where r²SCAN left them after a search in PBEsol, and corrected for its size", "program": "VASP 6.6.1, with our DFT code for the band gap and the permittivities, and pydefect 0.10.1 for the correction"}, "notes": ["The remaining notes are on the crystal's structure and ground state.", "The gap in r²SCAN is typically 20 to 30% too narrow, by our tests."], "caution": "Some of these results are doubtful; see the notes after them.", "values": {"host_band_gap_eV": 3.98, "stable_charges": null, "transition_levels": [{"charges": "+1/-1", "above_valence_band_eV": null, "below_conduction_band_eV": null}]}, "structure": {"cell": {"a": 8.611, "b": 10.914, "c": 9.969, "beta": 107.69}, "sites": [["Na", "4e", -0.0002, 0.2321, 0.1277], ["Na", "4e", 0.0687, 0.0281, 0.6434], ["Na", "4e", 0.1596, 0.5039, 0.4828], ["Na", "4e", 0.2132, 0.2502, 0.9294], ["Na", "4e", 0.2435, 0.5539, 0.7904], ["Na", "4e", 0.3824, 0.026, 0.5781], ["Na", "4e", 0.3946, 0.7402, 0.4679], ["Na", "4e", 0.4139, 0.0381, 0.8566], ["Ga", "4e", 0.1927, 0.7158, 0.154], ["Ga", "4e", 0.4068, 0.2026, 0.226], ["O", "4e", 0.0446, 0.6526, 0.6073], ["O", "4e", 0.1729, 0.616, 0.9976], ["O", "4e", 0.1784, 0.6184, 0.3013], ["O", "4e", 0.2503, 0.1757, 0.6834], ["O", "4e", 0.3979, 0.1115, 0.379], ["O", "4e", 0.394, 0.1106, 0.0675], ["O", "4e", 0.3971, 0.7021, 0.7175]], "relaxed_in": "r²SCAN", "starting_structure": "a measured one from the Crystallography Open Database"}, "ground_state": {"method": "r²SCAN", "program": "our DFT code", "energy_above_hull_meV_per_atom": 0, "magnetic_order": "none"}, "notes_on_the_results": {"notes": ["Charges from +1 to −1 were calculated, in a supercell of 68 atoms whose images lie 8.6 Å apart. There, at one mean-value k-point, away from Γ, VASP relaxed 13 defect structures with PBEsol, and then, with r²SCAN, the best at each charge that the defect held. A relaxation stops, often at its first step in the second functional, once it is predicted to gain under 4 meV more in the first or 8 meV in the second, and that gain is counted. One that runs out of steps may have up to 50 meV left. The size correction (after Kumagai and Oba) uses a static permittivity of 7.4 to 9.9 by axis. Of three sites it is on the one that is lowest at a charge of +1, by 0.03 and 0.51 eV in PBEsol. Its other charges were started only there, and on another site its levels may differ. Of the seven sites that O has, only three were calculated.", "VASP then ran HSE06 on three of the defect's structures and on the perfect cell, with the atoms held. Those are the states that were stable in r²SCAN or might become so, and the hybrid hasn't tested any other charge. The valence-band top is the perfect cell's highest level, moved by r²SCAN's step from its k-point to the true top, and the gap of 4.0 eV is HSE06's by our DFT code.", "As the Fermi level rises through the gap, the defect's charge seems to go from +1 to −1. (+1/−1) isn't settled: at a charge of 0, the study in r²SCAN, with self-interaction taken out, traps its electron, and the hybrid binds it less than that study does, and by under 0.6 eV if at all, on a structure from that study. Whatever that state's energy, the charges +1 and −1 cross 3.61 eV above the valence-band top and 0.37 eV below the conduction-band bottom, so the donor level is at least that deep. The charge of −1 may not be stable at all, since the state at a charge of 0 may lie lower.", "Counting from the valence-band top, the study from r²SCAN's energies, in the same gap, has (+1/0) at 2.85 eV. That study's energy at a charge of 0 isn't plain r²SCAN's, whose self-interaction tends to spread a carrier. The trapped electron's energy is taken from its orbital, as calculated in the same structure without that carrier. Not all of that study's levels are settled.", "At a charge of +1, it has 1 Ga at 2.06 Å and 5 Na at 2.39 to 2.81 Å, where O had 1 Ga at 1.88 Å and 5 Na at 2.35 to 2.43 Å. At a charge of −1, it has 5 Na at 2.09 to 2.24 Å, where O had 1 Ga at 1.88 Å and 5 Na at 2.35 to 2.43 Å (of which 2 Na are now 3.80 to 4.16 Å away and 1 Ga is now 3.56 Å away), and lies 2.0 Å off the site.", "With self-interaction taken out, the study in r²SCAN traps an electron 1.13 eV from the conduction-band bottom, at a charge of 0. Methods can differ by half an eV or more on such a carrier, even on one structure.", "These further numbers aren't settled. A state at a charge of 0 isn't counted, since a carrier is bound less than in r²SCAN with its self-interaction taken out. If it is counted, then by HSE06's own states, at +1, 0 and −1, the metastable (+1/0) lies 0.16 eV below the conduction-band bottom.", "At a charge of −1 it has moved so far that it is really an interstitial beside a vacancy. Only the nearest neighbours are listed, so longer bonds may be left out.", "No starting structure put a second electron into the first one's distortion, so a state with two may lie lower than any here, which would deepen its level or add one.", "HSE06 often makes so wide a gap too narrow, by a few tenths of an eV or, in the widest, by over 2 eV, so levels may lie further from one edge or both than is given, and one just inside the true gap may be missed."], "on_the_method": {"known_error": "Twenty donors' levels were 0.13 eV from measured ones on average, but the eight deeper than 0.1 eV were 0.3 off and the worst 1.2."}}, "run_times": {"this_property": ["Our DFT code, r²SCAN single point (68 atoms, 12 k-points): 8 s on 16 vCPUs (AMD EPYC).", "Our DFT code, HSE06 single point with band energies (68 atoms, 12 k-points, bands at 1 k-point): 4.1 min on 32 vCPUs (AMD EPYC).", "Our DFT code, r²SCAN single point with band energies (68 atoms, 24 k-points, bands at 4 k-points): 17 s on 16 vCPUs (AMD EPYC).", "Our DFT code, r²SCAN DFPT Γ-point phonons, permittivity and Born charges with their ground state (68 atoms, 12 k-points, further k-points of its own for the field's response): 6.3 min on 16 vCPUs (AMD EPYC).", "pydefect, finite-size charge corrections, 18 runs: 1 to 3 s each on 4 vCPUs (AMD EPYC), summing to 34 s.", "Its runs, timed or not, include those on the perfect crystal, and the semilocal search for the defect's structures."]}}